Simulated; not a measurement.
{"formula": "WSe2", "space_group": "P6_3/mmc", "property": "relaxed structure and ground state", "method": {"name": "revPBE+D3", "program": "dft", "in_general": "The crystal is relaxed with density functional theory in a plane-wave PAW code, using revPBE+D3, with spin. That is revPBE, a GGA functional, with the D3(BJ) correction for dispersion forces. DFT starts from a learned potential's guess (PET-MAD or PET-OMat) where that lies near the starting structure, and from the starting structure too where the guess goes far. A few collinear magnetic orders are tried wherever a moment survives, and the relaxation keeps the starting symmetry unless such an order lowers it. All this is at 0 K, for perfectly ordered crystals, without zero-point energy, spin–orbit coupling or a Hubbard U."}, "structure": {"cell": {"a": 3.257, "c": 12.452}, "sites": [["W", "2c", "1/3", "2/3", 0.25], ["Se", "4f", "1/3", "2/3", 0.6144]], "relaxed_in": "revPBE+D3", "starting_structure": "a measured one from the Crystallography Open Database", "before_relaxation": {"space_group": "P6_3/mmc", "cell": {"a": 3.282, "c": 12.96}, "sites": [["W", "2c", "1/3", "2/3", 0.25], ["Se", "4f", "1/3", "2/3", 0.6211]]}}, "values": {"volume_Å3_per_atom": 19.06, "density_g_per_cm3": 9.93, "formation_energy_eV_per_atom": -0.566, "band_gap_eV": 0.74, "least_direct_gap_eV": 1.62, "magnetic_order": "none"}, "measured": ["Measured at an unlisted temperature: a = 3.282 Å and c = 12.960 Å (Schutte et al., Journal of Solid State Chemistry, 1987; COD 9012193). The relaxed volume is 5.4% smaller. In the measured cell, the relaxed fractional coordinates put every atom within 0.09 Å of its measured place."], "notes_on_the_results": {"notes": ["Relaxed WSe₂: space group P6_3/mmc, 6 atoms in the primitive cell, 19.06 Å³ per atom, 9.93 g/cm³", "Neighbours: W has 6 Se at 2.53 Å and 6 W at 3.26 Å [WSe₆ trigonal prism]. Se has 3 W at 2.53 Å.", "The strongest bonds, judged by their lengths, form layers, and the shortest contact between those is Se–Se at 3.41 Å.", "Formation energy: −0.566 eV per atom, from bcc W (space group Im-3m) and trigonal Se (space group P3_121).", "Magnetism: no moments survive from a start with parallel spins.", "Band gap (revPBE+D3): 0.74 eV, indirect, from Γ to a point near k = (0.18, 0.18, 0). The least direct gap is 1.62 eV, at K. Here k is in the reciprocal axes of the conventional cell."]}, "run_times": {"this_calculation": ["revPBE+D3 single point, 2 runs (6 atoms): 6 s (98 k-points, spin-polarised) and 8 s (576 k-points) on 4 vCPUs (Intel Xeon).", "revPBE+D3 relaxation, 3 runs (6 atoms): from 12 s (98 k-points, 8 steps) to 17 s (243 k-points, 5 steps) on 4 vCPUs (Intel Xeon), summing to 41 s.", "revPBE+D3 single point with band energies, 2 runs (6 atoms, 300 k-points): 5 s (bands at 109 k-points) and 7 s (bands at 20 k-points) on 4 vCPUs.", "s-dftd3, D3 dispersion energies at several volumes (6 atoms): 1 s on 4 vCPUs (AMD EPYC).", "Together these used 4.5 vCPU-minutes."]}}